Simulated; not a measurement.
{"title": "GaH(g) → GaH*, on InN(0001)-2×2 with In adatoms", "sort": "adsorption of a growth species", "process": "epitaxy on InN from the vapour, or its doping, pretreatment or contamination", "equation": "GaH(g) → GaH*", "surface": "InN(0001)-2×2 with In adatoms: the face that ends in In, with one adatom over a second-layer atom (the T4 site) and one rest atom in each 2×2 unit. It is clean. In the equation, * marks a group on the surface.", "molecules": ["gallium monohydride"], "series": [{"series": "adsorption of a growth species, as the crystal changes (reaction: GaH(g) → GaH*; face: (0001)-2×2 with metal adatoms; cover: none)", "what_changes": "the crystal", "here": "InN"}, {"series": "adsorption of a growth species, as the reaction changes (crystal: InN; face: (0001)-2×2 with metal adatoms; cover: none)", "what_changes": "the reaction", "here": "GaH(g) → GaH*"}, {"series": "adsorption of a growth species, as the face changes (reaction: GaH(g) → GaH*; crystal: InN; cover: none)", "what_changes": "the face", "here": "(0001)-2×2 with metal adatoms"}], "method": {"slab": "The slab has 8 atomic layers, and was built at the bulk's r²SCAN+rVV10 lattice constants. Its lowest two layers are held, as is the underside's ending of H on three dangling bonds in four and BF₃ on the fourth. The top's reconstruction and cover were chosen, and weren't tested against others. For this record DFT relaxed all but the 45 held atoms of the slab's 120 (In₅₁B₃N₄₈H₉F₉), in a periodic cell of 12.25 by 12.25 Å at 120° (1.30 nm²) that is 27.5 Å high.", "dft": "Plane-wave PAW DFT in our DFT code, with a cutoff of 570 eV (around which the plane waves fade out), a 2×2 mesh of k-points shifted from Γ by 0.5 and 0.5 of a step, Gaussian smearing of 0.02 eV and a dipole correction. Each gas is one molecule in a box, at the same cutoff. Structures were converged on r²SCAN+rVV10's own forces, to 0.03 eV/Å unless a doubt says otherwise, by our optimiser, in which a learned potential only chooses the next point. Each energy is then a single point with a search for lower electronic states, magnetic ones included. The values in HSE06-D3(BJ), rev-vdW-DF2 and RPBE are such single points on r²SCAN+rVV10's structures, and not those methods' own minima or saddles. RPBE has no dispersion term, so can put a state that dispersion binds, as it does a large adsorbed molecule, far too high.", "search": "Where a state's sites or forms were searched, that was done with the potential PET-MAD (PET-MAD-S 1.6, learned from r²SCAN without spin), with D3(BJ) added. DFT relaxed the lowest few, and its lowest is given, passing over any that were seen to have split or swapped atoms. A lower form may exist."}, "known_errors": ["This sort of step hasn't been checked against measurements. Where 17 of our saddles' energies from the gas were set against experiments, mostly for small molecules on silicon and metals, r²SCAN+rVV10 was off by 0.38 eV on average (70% of their mean size), and too low in 16. On the same structures the error was 0.30 eV (55%) in rev-vdW-DF2, 0.28 eV (51%) in RPBE.", "On our structures, mostly of non-metals, VASP's single points repeated 133 of r²SCAN+rVV10's barriers to 0.008 eV on average (1% of their mean size), and 159 reaction energies to 0.012 eV (1%). A finer k-mesh moved such values by under 0.01 eV on average (under 1%), and by 0.17 eV at most.", "Energies are electronic ones, extrapolated to no smearing, with no zero-point, thermal or entropy terms and no spin–orbit coupling. They hold for this slab and coverage, and the slab's size wasn't varied for this case."], "values": [{"quantity": "adsorption energy", "definition": "The energy with the molecule in the lowest place that was found, less that of the surface and the molecule apart, so it's negative where it binds. No path from the gas was calculated.", "eV": {"r²SCAN+rVV10": -2.8, "HSE06-D3(BJ)": -2.81, "rev-vdW-DF2": -2.39, "RPBE": -1.99}, "agreement": "The slab's 3 methods with dispersion agree on the sign, and span 0.42 eV, or 15% of r²SCAN+rVV10's value. RPBE, without dispersion, has the same sign as r²SCAN+rVV10."}], "notes": ["In rev-vdW-DF2 the atoms' moments differ much from r²SCAN+rVV10's in the state “the surface”.", "In RPBE the atoms' moments differ much from r²SCAN+rVV10's in the state “the surface”."], "states": {"about": "All of these are r²SCAN+rVV10's, unless a key names another method. An atom's number is its place in the cell, and a bonded neighbour is any atom within about 1.3 times the sum of the covalent radii, which at a saddle can be a mere contact. A slab's gap and edges are those of the whole thin slab at its k-points, surface states and underside included, so they aren't the material's own. Those points omit Γ, so they can overstate even the slab's gap, and serve only to compare states. Where a molecule has no bound empty level, its LUMO is a state of its box. The dipole is the whole cell's, and is positive where its positive end is on top.", "each": [{"state": "the surface", "formula": "In₅₁B₃N₄₈H₉F₉", "forms_relaxed_by_dft": 1, "gap_eV": {"r²SCAN+rVV10": 0.1, "HSE06-D3(BJ)": 0.28}, "band_edges_from_the_vacuum_eV": {"r²SCAN+rVV10": {"highest_filled": -4.46, "lowest_empty": -4.36}, "HSE06-D3(BJ)": {"highest_filled": -4.49, "lowest_empty": -4.21}}, "dipole_e_Å": 1.61}, {"state": "GaH in the gas", "formula": "GaH", "bonded_neighbours_Å": {"Ga1": "H2 1.67", "H2": "Ga1 1.67"}, "bader_charges_e": {"Ga1": 0.51, "H2": -0.51}, "homo_lumo_gap_eV": {"r²SCAN+rVV10": 3.02, "HSE06-D3(BJ)": 3.52}}, {"state": "GaH on the surface", "formula": "GaIn₅₁B₃N₄₈H₁₀F₉", "forms_relaxed_by_dft": 6, "bonded_neighbours_Å": {"Ga121": "H122 1.66, In119 2.56, In6 2.76, In4 2.77, In8 3.13", "H122": "Ga121 1.66, In8 2.14"}, "bader_charges_e": {"Ga121": 0.12, "H122": -0.41}, "gap_eV": {"r²SCAN+rVV10": 0.32, "HSE06-D3(BJ)": 0.57}, "band_edges_from_the_vacuum_eV": {"r²SCAN+rVV10": {"highest_filled": -4.39, "lowest_empty": -4.07}, "HSE06-D3(BJ)": {"highest_filled": -4.45, "lowest_empty": -3.89}}, "dipole_e_Å": 1.68, "positions_Å": "In4 7.10 1.78 17.38; In6 4.12 3.50 17.38; In8 7.15 5.31 17.15; In119 4.81 1.22 19.93; Ga121 6.04 3.39 19.37; H122 6.87 4.82 19.22"}]}, "run_times": ["relaxations with the learned potential PET-MAD and D3(BJ) (122 atoms): 155 s on 8 vCPUs (AMD EPYC).", "r²SCAN+rVV10 relaxation in our DFT code, with the learned potential PET-MAD choosing the steps, 7 runs (120 to 122 atoms): 112 to 450 s each on 16 vCPUs (AMD EPYC, Intel Xeon).", "r²SCAN+rVV10 single point in our DFT code, with a search for lower electronic states, 7 runs (120 to 122 atoms): 362 to 1,309 s each on 16 vCPUs (AMD EPYC, AMD EPYC 9755, Intel Xeon).", "rev-vdW-DF2 single point in our DFT code, with a search for lower electronic states, 2 runs (120 to 122 atoms): 342 to 353 s each on 16 vCPUs (AMD EPYC, AMD EPYC 9755).", "RPBE single point in our DFT code, with a search for lower electronic states, 2 runs (120 to 122 atoms): 301 to 599 s each on 16 vCPUs (Intel Xeon 6975P-C).", "HSE06-D3(BJ) single point in our DFT code, with a search for lower electronic states, 2 runs (120 to 122 atoms): 32 to 33 s each on one H100.", "r²SCAN+rVV10 relaxation of a molecule in our DFT code, with the learned potential PET-MAD choosing the steps (2 atoms): 35 s on 8 vCPUs (AMD EPYC).", "r²SCAN+rVV10 single point of a molecule in our DFT code, with a search for lower electronic states (2 atoms): 52 s on 8 vCPUs (AMD EPYC).", "rev-vdW-DF2 single point of a molecule in our DFT code, with a search for lower electronic states (2 atoms): 16 s on 8 vCPUs (AMD EPYC).", "RPBE single point of a molecule in our DFT code, with a search for lower electronic states (2 atoms): 9 s on 8 vCPUs (AMD EPYC).", "HSE06-D3(BJ) single point of a molecule in our DFT code, with a search for lower electronic states (2 atoms): 16 s on 8 vCPUs (AMD EPYC).", "ωB97M-V single point of a molecule in our DFT code, with a search for lower electronic states (2 atoms): 58 s on 8 vCPUs (AMD EPYC)."]}